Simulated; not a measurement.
{"step": "AlH(CH3)2* → AlH(CH3)* + CH3*", "covered_by": "F*, 12 in the cell, or 11.9 a nm²", "face": "RhAl(110)", "about": "Part of a network of reactions for the thermal atomic layer deposition of RhAl on itself. The slab was cut from the crystal at rev-vdW-DF2's lattice (a = 2.990 Å), and is 6.4 Å thick, with its lowest 50% of atoms held and Al and Rh outermost. In rev-vdW-DF2 it had the lowest surface energy of 8 endings of 5 low-index faces that aren't polar, each in its smallest cell, at chemical potentials midway between those of the film's equilibria with its two neighbouring solids. In rev-vdW-DF2's tests of this slab with Cl, CO and an adatom, a finer k-mesh than the energies' moved an energy of adsorption by up to 0.04 eV (2.3%), a wider cell (where the site was the same) by 0.009 eV (0.5%), and more held layers by 0.06 eV (3.7%), where the percentages are of those energies' mean size.", "method": "Plane-wave PAW DFT in our DFT code. rev-vdW-DF2 made the structures and vibrations, from starts that learned potentials proposed, and r²SCAN+rVV10, optB88-vdW and RPBE are single points on those structures. optB88-vdW is close kin to rev-vdW-DF2, so their agreement shows little. RPBE has no dispersion, so it binds large fragments too weakly, to the slab and to each other. A star marks what is adsorbed. Energies are electronic, with no zero-point energy unless they say so. PET-MAD ran with D3 dispersion. The slab is Al32Rh32, with its lowest 32 atoms held, in a cell of 1.01 nm² by 25 Å, with a dipole correction. Its k-mesh is 2×2 shifted for structures and 3×3 for energies, which are extrapolated from a Gaussian smearing of 0.2 eV. Each energy had a search for lower electronic states. rev-vdW-DF2's also tested for a magnet, and the other methods have spin only where it found one. In a bond or a structure the slab's atoms are marked (s) and the layer's (l), and z is from the slab's highest atom under the layer alone. Atoms count as bonded within 1.22 times the sum of their covalent radii plus 0.1 Å, and hollows of different stacking aren't told apart. Wavenumbers are with the slab held still, so by the reduced mass the stretch of a bond to one of its atoms is too low, by up to about half where that atom is much the lighter. The layer is held still too, so the stretch of a heavy atom's bond to one of its light atoms can be several times too low. The layer's copies are spectators, and whatever the equation names is added to them. Every structure has that same count, which stay whole on the slab but are arranged anew, and its energy is taken against the layer alone, as its own search arranged it, which needn't be the lowest way. What is added can squeeze the spectators into the rest of a small cell, which can cost more than on a wide face at this coverage. Only a metal atom that is added, bare or in a complex, may bond to spectators, and not if one of its ligands is their like. Any other bond to one counts as another species, and so as another step. Whether such a layer would form, or last at a process's temperature, isn't tested here. Each reactant and product is at its lowest found, in a cell of its own with the whole layer. But AlH(CH3)2* was sought by landing the free molecule, so a lower form may lie behind a barrier. A path may pass through such a form, and the values still count from the given one.", "the_layer_alone_in_rev-vdW-DF2": {"copies_by_their_bonds": {"F to 2 Al": 6, "F to 1 Al and 1 Rh": 4, "F to 1 Al": 2}, "it_rebuilds_the_face": "It moves atoms of the slab by up to about 1.8 Å."}, "search": "The learned potential PET-MAD began 18 scans and 40 guesses with the bonds half made, tried tops in 80 further arrangements of the spectators, and refined the lowest. DFT tried 2 of its lowest paths, and a lower one may exist. Moves between sites, of the spectators too, are taken to be faster than the step.", "known_errors": ["Against 15 barriers of small molecules on Ru, Rh, Ir and NiAl, derived from measurements (three are those of functionals that match molecular beams, one of them RPBE), the mean absolute error was 0.41 eV (46% of the mean size) in rev-vdW-DF2, 0.50 (55%) in r²SCAN+rVV10, 0.35 (39%) in optB88-vdW and 0.16 (18%) in RPBE. On average rev-vdW-DF2 put the 7 from the gas 0.56 eV (77%) too low, the 5 splittings on the surface 0.29 eV (31%) too low and the 3 recombinations 0.28 eV (22%) too high. In rev-vdW-DF2, 29 differences between them of over 0.2 eV (0.87 on average) were 58% off, and 86% had the right sign. So rev-vdW-DF2 missed our pass mark (0.2 eV and 25%, with differences under 50% off and 85% right in sign). RPBE met it. Trends between faces are barely tested. No measured case had a halogen, a precursor or a large ligand, or was on Mo or a silicide.", "In all 26 whole reactions that were checked against tabulated enthalpies (of metal halides, carbonyls and RuO₄), all four methods put the way from the gaseous precursor to the film too far uphill, by a mean 1.6 to 1.9 eV a molecule (47% to 57% of the mean size). Their spread doesn't show this error, and how it's shared among the steps is unknown.", "That check is of clean faces. Among spectators only two values were checked, water's binding among O on Ru and CO's barrier to burning among O on Rh (with 0.44 of a layer, against the measured 0.5), and the mean absolute error was 0.18 eV (20% of the mean size) in rev-vdW-DF2, 0.33 (37%) in r²SCAN+rVV10, 0.18 (21%) in optB88-vdW and 0.27 (30%) in RPBE. These are too few for a pass.", "A lower arrangement may exist. A fragment that is no step's reactant has seldom had such a start.", "Of 161 random states and tops on covered faces, a search twice as long from another seed found one lower by over 0.1 eV for 29 (18%), by 1.12 eV at most, and only a higher one for 25. It found one for 1 of the 2 that had none.", "In 14 random cases with no spin in the narrower cells, VASP's r²SCAN+rVV10 gave the saddles' heights over their two ends within 0.008 eV of this program's on average (1.0% of their mean size), and 0.04 eV at worst."], "outcome": "The top is a saddle that was converged on DFT's forces, with a negative curvature along its mode. DFT relaxations from its two sides gave the structures before and after it. Those could stop at 0.05 eV/Å, so either may be a shelf and no true minimum.", "top_above_the_reactants_eV": {"covered": {"rev-vdW-DF2": 0.22, "r²SCAN+rVV10": 0.24, "optB88-vdW": 0.21, "RPBE": 0.17, "range": "0.07 eV, 33% of their mean size (0.03 eV without RPBE)"}}, "top_above_the_free_molecule_eV": {"covered": {"rev-vdW-DF2": -2.88, "r²SCAN+rVV10": -3.37, "optB88-vdW": -2.79, "RPBE": -1.63, "range": "1.74 eV, 65% of their mean size (0.58 eV without RPBE)", "signs": "agree"}}, "entrance": "PET-MAD pressed the molecule through the layer onto the slab and lifted it off in several ways, and DFT relaxed only the highest point of the lowest one or two, with the height of its centre held and springs that keep its bonds from stretching far, which can raise it. A point whose layer then moved by over 0.8 Å is passed over, so the easiest way in may be lower. It lay 3.8 Å from the slab, and at -0.58 eV against the free molecule in rev-vdW-DF2. So no clear barrier over the gas was seen, but the potential may hide one further in. In rev-vdW-DF2 it takes 0.6 eV/Å to hold it there, so it's on a steep slope, and the top lies elsewhere. The layer moved by up to 0.6 Å in that relaxation, so a point further in may lie higher.", "rates": {"about": "By transition-state theory, at kT/h over the highest in free energy of the top and the two sides, with no tunnelling, diffusion or count of equivalent paths. Where two fragments meet, a constant is per site, and is to be multiplied by both coverages. The adsorbate's atoms vibrate harmonically on a rigid slab, with imaginary modes and those under 50 cm⁻¹ raised to that, which understates the entropy of what is loosely bound. They leave out the layer's own vibrations and the entropy of its arrangements. The products apart have no energy here, so no rise to them is counted.", "°C": [200, 300, 400], "forward": {"rev-vdW-DF2_zero_point_change_to_the_top_eV": -0.02, "rev-vdW-DF2_prefactor_over_the_top_at_300_°C_per_s": "8.7e+12", "log10_rate_constant_per_s": {"rev-vdW-DF2": [10.8, 11.2, 11.5], "r²SCAN+rVV10": [10.6, 11.0, 11.3], "optB88-vdW": [10.9, 11.3, 11.5], "RPBE": [11.3, 11.6, 11.8], "range": [0.7, 0.6, 0.5], "range_without_RPBE": [0.3, 0.3, 0.2]}}, "from_the_gas": {"about": "Of an ideal gas that is trapped at every collision, and then either leaves or takes this step, on 15 sites a nm². It assumes a free way to where the path begins, which may be a ready hole in the layer, so the real chance may be orders of magnitude lower.", "collisions_per_site_and_s_at_10_Pa": [11000.0, 9600.0, 8900.0], "log10_chance_per_collision_if_the_way_in_is_free": {"rev-vdW-DF2": [0.0, 0.0, 0.0], "r²SCAN+rVV10": [0.0, 0.0, 0.0], "optB88-vdW": [0.0, 0.0, 0.0], "RPBE": [0.0, 0.0, 0.0], "range": [0.0, 0.0, 0.0], "range_without_RPBE": [0.0, 0.0, 0.0]}}}, "in_rev-vdW-DF2": {"apart": {"AlH(CH3)2*": "Al to 2 Al and 2 Rh; C to 1 Rh; H to 1 Rh; Al to a spectator's F (×2)", "AlH(CH3)*": "Al to 3 Al and 1 Rh; H to 1 Rh; Al to a spectator's F (×3)"}, "along_the_path": {"before": {"eV_against_the_top_on_the_structures_mesh": -0.18, "parting_Al1–C2_Å": 2.18, "bonded": "Al to 2 Al and 2 Rh; C to 1 Rh; H to 1 Rh; Al to a spectator's F"}, "top": {"eV_against_the_top_on_the_structures_mesh": 0.0, "parting_Al1–C2_Å": 2.52, "bonded": "Al to 1 Al and 2 Rh; C to 1 Rh; H to 1 Rh; Al to a spectator's F"}, "after": {"eV_against_the_top_on_the_structures_mesh": -0.87, "parting_Al1–C2_Å": 3.64, "bonded": "Al to 2 Al and 1 Rh; C to 1 Rh; H to 1 Rh; Al to a spectator's F (×2)"}}, "at_the_top": {"bonds_to_the_slab_Å": {"Al1–Rh(s)": [2.52, 3.03], "Al1–Al(s)": [2.75], "C2–Rh(s)": [2.23], "H10–Rh(s)": [1.62]}, "own_bonds_Å": {"Al1–C2": 2.52, "Al1–C6": 1.93, "Al1–H10": 1.96}, "bader_charge_e": 1.04, "bader_charges_e": {"Al1": 2.25, "C2": -0.38, "C6": -0.74}, "work_function_eV": {"the_layer_alone": 6.58, "with_it": 6.21}, "wavenumbers_cm-1": "102i 82 99 126 176 198 232 260 358 374 459 638 663 678 686 733 738 1190 1196 1397 1398 1408 1446 1875 2916 2939 2974 3002 3017 3027", "to_the_nearest_spectators_Å": ["Al1–F(l) 1.77", "H4–F(l) 2.50", "H10–F(l) 2.52"], "structure_Å": "Al1 0.00 0.00 0.57; C2 1.94 1.60 0.57; H3 2.83 2.25 0.71; H4 1.13 2.15 1.08; H5 2.21 0.70 1.14; C6 0.25 -0.64 2.38; H7 -0.61 -1.28 2.64; H8 1.16 -1.25 2.47; H9 0.30 0.18 3.10; H10 -0.23 -1.80 -0.18; Al(s) -1.01 1.41 -1.57; Rh(s) 1.60 1.36 -1.62; Rh(s) -0.16 -1.14 -1.66; F(l) -1.02 1.42 0.30; F(l) -0.28 3.88 -0.04; F(l) 0.31 -4.17 0.45"}}, "notes": ["AlH(CH3)* is bound differently on the clean face (Al to 2 Al and 2 Rh; H to 1 Rh), so the two faces' values are of unlike states.", "The clean face's top is no saddle."], "doubts": ["Some of these results are doubtful; see the notes after them."], "notes_on_the_results": {"doubts": ["AlH(CH3)2*, with the layer, moves an atom of the slab by about 1.74 Å, so it doesn't simply lie on the face as that was cut.", "In rev-vdW-DF2 2 of 7 starts of AlH(CH3)2* didn't stay as they were. The lowest of those became Al(CH3)2* + H*, 0.09 eV above the given state, which may be short-lived.", "On PET-MAD 15 of 112 starts of AlH(CH3)2* broke up, so it may split where it reaches the slab, as most of those starts put it in a ready hole in the layer. Its state is only the lowest that stayed whole.", "AlH(CH3)2* on the clean face is 0.44 eV higher in rev-vdW-DF2 in the lowest pose found with no bond past the usual limit.", "AlH(CH3)*, with the layer, moves an atom of the slab by about 1.72 Å, so it doesn't simply lie on the face as that was cut.", "In rev-vdW-DF2 1 of 6 starts of AlH(CH3)* didn't stay as they were. The lowest of those moved an atom of the surface by 2.4 Å, 0.49 eV below the given state, which may be short-lived.", "AlH(CH3)* on the clean face is 0.62 eV higher in rev-vdW-DF2 in the lowest pose found with no bond past the usual limit.", "The top, with the layer, moves an atom of the slab by about 1.85 Å, so it doesn't simply lie on the face as that was cut."]}, "run_times": ["a search for a fragment's layers with the learned potential PET-MAD (84 atoms): 1,673 s on 16 vCPUs (AMD EPYC).", "anneals by molecular dynamics, and relaxations with a learned potential, and not DFT (76 atoms): 103 s on one shared H100.", "relaxations with a learned potential, and not DFT (76 atoms): 1 s on one shared H100.", "rev-vdW-DF2 relaxation of a slab in our DFT code, 5 runs (76 atoms): 71 to 156 s each on 16 vCPUs (AMD EPYC, Intel Xeon).", "rev-vdW-DF2 single point on a slab in our DFT code, with a search for lower electronic states, 4 runs (76 to 86 atoms): 27 to 624 s each on 16 vCPUs (AMD EPYC, Intel Xeon).", "a search for a fragment's poses with the learned potential PET-MAD (74 atoms): 1,242 s on 16 vCPUs (Intel Xeon).", "a search for a step's saddles with the learned potential PET-MAD, 2 runs (74 to 86 atoms): 701 to 1,926 s each on 16 vCPUs (AMD EPYC, Intel Xeon).", "a search for a fragment's poses among spectators with the learned potential PET-MAD (86 atoms): 1,153 s on 16 vCPUs (AMD EPYC).", "rev-vdW-DF2 search for a saddle and its ends in our DFT code, with the learned potential PET-MAD choosing the steps (86 atoms): 533 s on 16 vCPUs (AMD EPYC).", "r²SCAN+rVV10 single point on a slab in our DFT code, with a search for lower electronic states, 2 runs (76 to 86 atoms): 99 to 146 s each on 16 vCPUs (AMD EPYC).", "optB88-vdW single point on a slab in our DFT code, with a search for lower electronic states, 2 runs (76 to 86 atoms): 38 to 79 s each on 16 vCPUs (AMD EPYC, Intel Xeon).", "RPBE single point on a slab in our DFT code, with a search for lower electronic states, 2 runs (76 to 86 atoms): 49 s each on 16 vCPUs (Intel Xeon).", "rev-vdW-DF2 force constants of an adsorbate by finite differences in our DFT code, 2 runs (86 atoms): 361 to 1,049 s each on 16 vCPUs (AMD EPYC, Intel Xeon)."]}